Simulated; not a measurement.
{"formula": "MgCoGa", "space_group": "Imma", "property": "Bader charges", "method": {"name": "r²SCAN, with Bader's analysis of the density", "program": "our DFT code", "known_error": "In our tests on over 100 crystals, our DFT code's and VASP's mean charges of an element differed by 0.01 e in the median, and by about 0.3 e at most, in perchlorates, where our DFT code's match a calculation with all the electrons."}, "notes": ["A Bader charge is not an oxidation state: in a salt it's usually smaller, and in an alloy it also counts how the atoms share the space.", "Our own script averages the atoms' charges, and gives any maximum of the density on a bond between two like atoms of a non-metal or metalloid to those atoms.", "Electrons between the atoms, as in an electride, count as an atom's unless the density has a maximum there.", "The remaining notes are on the crystal's structure and ground state.", "r²SCAN can give a metal moments that are too large, or that the real one lacks, and can choose the wrong order."], "values": {"mean_charges_e": {"Mg": 1.58, "Co": -0.85, "Ga": -0.73}, "mean_basin_volumes_Å3": {"Mg": 5.9, "Co": 18.3, "Ga": 19.7}}, "structure": {"cell": {"a": 4.958, "b": 5.108, "c": 6.933}, "sites": [["Mg", "4e", 0, 0.25, 0.6158], ["Co", "4c", 0.25, 0.25, 0.25], ["Ga", "4a", 0, 0, 0]], "relaxed_in": "r²SCAN", "starting_structure": "a calculated one from the Open Quantum Materials Database"}, "ground_state": {"method": "r²SCAN", "program": "our DFT code", "energy_above_hull_meV_per_atom": 0, "magnetic_order": "ferromagnetic"}, "run_times": {"this_property": ["Our DFT code, r²SCAN single point with Bader charges (6 atoms, 1,024 k-points, spin-polarised): 1.8 min on 4 vCPUs (AMD EPYC)."]}}